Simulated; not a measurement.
{"formula": "Pb4SeBr6", "space_group": "Imm2", "property": "refractive index and optical absorption", "method": {"name": "r²SCAN+rVV10 by independent particles, moved to HSE06's gap, without excitons, local fields, phonons or spin–orbit coupling", "program": "dft", "known_error": "In our tests on 54 crystals with direct gaps over 1.2 eV, it missed the refractive index measured below the gap by 3% on average, while Abbe numbers were about a quarter too high, and absorption near the edge was often only half the measured."}, "notes": ["If p, d or f levels of Pb form a band edge, spin–orbit coupling mixes them, which can brighten a weak or forbidden transition, though not one that parity forbids, and can shrink the spread between polarisations.", "The onsets share the error of HSE06's gap. In our tests on ten halides of Tl or Pb, HSE06 without spin–orbit coupling missed the measured gap by 0.3 eV on average, either way.", "In our tests on five halides of Tl or Pb, HSE06's gap with the coupling was 0.4 to 1.0 eV narrower than the measured one.", "Coordinates of k are in the reciprocal axes of the conventional cell.", "The remaining notes are on the crystal's structure and ground state.", "Without spin–orbit coupling, the gap in r²SCAN+rVV10 of a halide of Tl or Pb is typically about 10% too narrow.", "With spin–orbit coupling a gap in r²SCAN+rVV10 is usually too narrow, so it needn't be nearer the real one than the gap without."], "caution": "Some of these results are doubtful; see the notes after them.", "structure": {"cell": {"a": 4.332, "b": 15.765, "c": 9.859}, "sites": [["Pb", "2a", 0, 0, 0], ["Pb", "2b", 0, 0.5, 0.0315], ["Pb", "4d", 0, 0.2452, 0.7776], ["Se", "2a", 0, 0, 0.7147], ["Br", "4d", 0, 0.1189, 0.2949], ["Br", "4d", 0, 0.3102, 0.078], ["Br", "4d", 0, 0.3629, 0.4687]], "relaxed_in": "r²SCAN+rVV10", "starting_structure": "a calculated one from the Materials Project"}, "values": {"refractive_index_at_long_wavelengths": 2.49, "electronic_permittivity": 6.22, "refractive_index_at_589_nm": 2.68, "refractive_index_at_589_nm_by_polarisation": {"along a": 2.72, "along b": 2.65, "along c": 2.69}, "birefringence_at_long_wavelengths": 0.067, "birefringence_at_589_nm": 0.066, "abbe_number": null, "onset_of_direct_absorption_at_1_per_μm_eV": 2.82, "onset_above_band_gap_eV": 0.1, "onset_of_direct_absorption_at_10_per_μm_eV": 3.28, "direct_absorption_at_589_nm_per_μm": 0, "efficiency_of_an_ideal_solar_cell_0.5_μm_thick_by_direct_absorption_percent": 6.7}, "measured": ["The measured optical gap is 2.62 eV, at an unstated temperature, taken here to be of the form with space group Imm2 (quoted by Zhao et al., Dalton Transactions, 2024).", "A measured optical gap includes the effect of vibrations, which usually narrow it, by as much as 1 eV in the widest gaps. The exciton's binding lowers it too, and only some calculations include that. It can lie above a calculated one where the gap is indirect or forbidden, or where it is read from a Tauc plot, which depends on the kind of transition that is assumed."], "ground_state": {"method": "r²SCAN+rVV10", "program": "dft", "energy_above_hull_meV_per_atom": 28, "magnetic_order": "none"}, "notes_on_the_results": {"notes": ["Every transition is moved up by 0.40 eV, which makes the least direct gap 2.75 eV, as in HSE06. The band gap in HSE06 is 2.73 eV, and without phonons nothing is absorbed between the two.", "The transition across r²SCAN+rVV10's least direct gap, at the zone-boundary point k = (0, 0.5, 0.5), is weak: its Kane energy 2|p|²/m is 0.56 eV, as a mean over polarisations (0.00 along a, 1.3 along b and 0.41 along c). The first transition at that point whose mean Kane energy is 1 eV or more lies 0.61 eV higher.", "Some polarisation reaches 1 per μm at 2.78 eV, and at 3.19 eV all of them do, a spread of 0.40 eV. By axis, it is first reached at 3.19 eV along a, 2.78 eV along b and 2.81 eV along c.", "Up to 10 eV, the mean ε₂, smoothed, has peaks of 13 at 5.0 eV and 10 at 6.1 eV.", "The mean index rises by 0.1807 from 656 to 486 nm, for an Abbe number of 9.3, which doesn't count, since the crystal absorbs at or near those wavelengths.", "Sunlight (AM1.5G) offers 3.7 mA/cm² above the band gap of 2.73 eV, of which a film 500 nm thick on a mirror, with no reflection at its front, absorbs 3.0. With only the radiative loss of a perfect absorber with that gap, a film's efficiency would be 6.7%.", "Spin–orbit coupling, which is left out, narrows the least direct gap by 0.47 eV, and may move the onsets by as much. A solar cell's efficiency could be far from this one."]}, "run_times": {"this_property": ["HSE06 single point with band energies (11 atoms, 60 k-points, bands at 5 k-points): 56 s on 16 vCPUs (AMD EPYC).", "r²SCAN+rVV10 single point with independent-particle optics, 2 runs (11 atoms, 81 k-points): 51 s (1 k-point for the optics, 22 empty bands) and 7.6 min (60 empty bands) on 4 vCPUs (AMD EPYC).", "Together these used 49 vCPU-minutes."]}}